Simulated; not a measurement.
{"formula": "TiTa3Ga2C2", "space_group": "P3m1", "property": "electric field gradients and quadrupole couplings", "method": {"name": "r²SCAN", "program": "dft", "known_error": "In our tests on 74 crystals, 83 quadrupole couplings of various elements lay typically 10% from the measured ones, and within 25% four times in five, though small ones can be far off."}, "notes": ["The gradients are for atoms at rest. Vzz is the tensor's principal value of largest size. A coupling is the size of eQVzz/h, for the isotope's tabulated quadrupole moment Q (Stone, IAEA, INDC(NDS)-0833, 2021). A site's number counts its element's sites in the structure's order.", "Spin–orbit coupling is left out, which can move the gradients at and beside Ta. In our tests it moved some heavy elements' by next to nothing, and Bi's in Bi₂Se₃ by over half."], "structure": {"cell": {"a": 3.089, "c": 13.548}, "sites": [["Ti", "1a", 0, 0, 0], ["Ta", "1a", 0, 0, 0.3197], ["Ta", "1b", "1/3", "2/3", 0.5024], ["Ta", "1b", "1/3", "2/3", 0.8233], ["Ga", "1a", 0, 0, 0.6627], ["Ga", "1b", "1/3", "2/3", 0.1581], ["C", "1c", "2/3", "1/3", 0.4108], ["C", "1c", "2/3", "1/3", 0.9164]], "relaxed_in": "r²SCAN", "starting_structure": "a calculated one, made by putting other elements into a structure from the Materials Project or the Crystallography Open Database and relaxing it with the learned potential PET-OMat"}, "values": {"sites": {"Ti": {"Vzz_1e21_V_per_m2": 1.69, "asymmetry": 0.0, "isotope": "49Ti", "quadrupole_coupling_size_MHz": 10.1, "highest_NQR_line_MHz": 2.16}, "Ta1": {"Vzz_1e21_V_per_m2": 8.0, "asymmetry": 0.0, "isotope": "181Ta", "quadrupole_coupling_size_MHz": 613, "highest_NQR_line_MHz": 131}, "Ta2": {"Vzz_1e21_V_per_m2": 9.71, "asymmetry": 0.0, "isotope": "181Ta", "quadrupole_coupling_size_MHz": 744, "highest_NQR_line_MHz": 159}, "Ta3": {"Vzz_1e21_V_per_m2": 9.12, "asymmetry": 0.0, "isotope": "181Ta", "quadrupole_coupling_size_MHz": 699, "highest_NQR_line_MHz": 150}, "Ga1": {"Vzz_1e21_V_per_m2": -13.1, "asymmetry": 0.0, "Vzz_axis": "along c", "isotope": "69Ga", "quadrupole_coupling_size_MHz": 54.3, "highest_NQR_line_MHz": 27.2}, "Ga2": {"Vzz_1e21_V_per_m2": -13.9, "asymmetry": 0.0, "Vzz_axis": "along c", "isotope": "69Ga", "quadrupole_coupling_size_MHz": 57.4, "highest_NQR_line_MHz": 28.7}, "C1": {"Vzz_1e21_V_per_m2": 0.24, "asymmetry": 0.0}, "C2": {"Vzz_1e21_V_per_m2": 0.19, "asymmetry": 0.0}}}, "ground_state": {"method": "r²SCAN", "program": "dft", "energy_above_hull_meV_per_atom": 10, "magnetic_order": "none"}, "notes_on_the_results": {"notes": ["By Löwdin's projections, Ga1's p orbital along the axis of Vzz holds 1.01 electrons, and the two across it 0.66 each on average; Ga2's p orbital along the axis of Vzz holds 1.04 electrons, and the two across it 0.66 each on average. These counts move charge from anions to cations, so they compare only between sites with like neighbours, and to about 0.03 electron. In our tests such counts followed large changes of a gradient, but not always those of about 10%.", "At Ti, Ta1, Ta2, Ta3, C1 and C2, a coarser mesh of k-points may change the gradient by up to a quarter, or by 0.04 × 10²¹ V/m² where it is small.", "The remaining notes are on the crystal's structure and ground state.", "The crystal lies 10 meV per atom above another structure of this formula, one from our own calculations in space group Pmc2_1."]}, "run_times": {"this_property": ["r²SCAN single point with electric field gradients (8 atoms, 4,056 k-points): 23 s on 16 vCPUs (AMD EPYC).", "r²SCAN single point with electric field gradients (8 atoms, 1,764 k-points): 60 s on 4 vCPUs (AMD EPYC).", "r²SCAN single point (8 atoms, 972 k-points): 27 s on 4 vCPUs (AMD EPYC).", "Together these used 12 vCPU-minutes."]}}